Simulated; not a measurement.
{"formula": "Cu6NbVTe8", "space_group": "P-42m", "property": "point defect", "of": {"defect": "V on Nb's site"}, "method": {"name": "r²SCAN+rVV10 supercell at one k-point, searched from several starting structures in PBEsol, corrected for its size, and set against HSE06's band edges", "program": "VASP 6.6.1, with our DFT code for the band edges and the permittivity, and pydefect 0.10.1 for the correction"}, "notes": ["Charges from +2 to −2 were calculated, in a supercell of 64 atoms whose images lie 11.8 Å apart. There, at one mean-value k-point, away from Γ, VASP relaxed 22 defect structures with PBEsol, and then, with r²SCAN+rVV10, the best at each charge that the defect held. A relaxation stops, often at its first step in the second functional, once it is predicted to gain under 4 meV more in the first or 8 meV in the second, and that gain is counted. One that runs out of steps may have up to 50 meV left. The size correction (after Kumagai and Oba) uses a static permittivity of 10.5 to 10.6 by axis.", "Where V has a partly filled d or f shell, its levels are less sure, since r²SCAN misplaces such a shell.", "An electron that might trap itself beside it wasn't sought. Only the nearest neighbours are listed, so longer bonds may be left out.", "The remaining notes are on the crystal's structure and ground state.", "r²SCAN+rVV10 puts Cu's and Ag's filled d levels too high, so such a compound's gap is typically 0.6 to 1.1 eV too narrow, and can close."], "structure": {"cell": {"a": 5.877, "c": 11.739}, "sites": [["Cu", "2e", 0.5, 0, 0], ["Cu", "2f", 0.5, 0, 0.5], ["Cu", "2g", 0, 0, 0.2506], ["Nb", "1a", 0, 0, 0], ["V", "1c", 0, 0, 0.5], ["Te", "4n", 0.252, 0.252, 0.3745], ["Te", "4n", 0.2606, 0.2606, 0.8691]], "relaxed_in": "r²SCAN+rVV10", "starting_structure": "a guess, made by putting other elements into another crystal's structure, and relaxing or resizing it with learned potentials"}, "values": {"host_band_gap_eV": 1.35, "stable_charges": [0], "transition_levels": [], "formation_energy_with_fermi_level_at_valence_band_top_eV": {"0": -0.01}, "formation_energy_with_fermi_level_in_mid_gap_eV": -0.01, "growth_for_these_energies": {"favours_the_defect": "most", "chemical_potentials_from_elements_at_0_K_eV": {"V": -1.8, "Nb": -2.21}, "in_equilibrium_with": ["solid Cu₃VTe₄ from the Materials Project"]}}, "ground_state": {"method": "r²SCAN+rVV10", "program": "our DFT code", "energy_above_hull_meV_per_atom": 0, "magnetic_order": "none"}, "notes_on_the_results": {"notes": ["Aligned by the mean electrostatic potential, HSE06's valence-band top lies 0.33 eV below r²SCAN+rVV10's, and its conduction-band bottom 0.23 eV above r²SCAN+rVV10's, whose gap is 0.79 eV with the supercell's settings. These values leave out spin–orbit coupling, which narrows the ground state's gap by 0.08 eV. Unless it is said below, a deep level stays put while those edges move, so its depth changes by that edge's shift.", "The defect is neutral at every Fermi level, with no level in the gap.", "At a charge of 0, it has 4 Te at 2.57 Å and 6 Cu at 2.94 Å, where Nb had 4 Te at 2.66 Å and 6 Cu at 2.94 Å.", "When neutral it costs about nothing, so it mixes freely with the host."], "on_the_method": {"known_error": "This sort of defect wasn't checked systematically, but donors' levels deeper than 0.1 eV were 0.4 eV from measured ones on average, and anion vacancies' 0.6 eV; formation energies were 0.5 eV off for Schottky and Frenkel pairs, nearly all in halides, and a like calculation of neutral oxygen vacancies was 0.8 eV off."}}, "run_times": {"this_property": ["Our DFT code, r²SCAN single point, 2 runs (16 atoms): 22 s (32 k-points) and 39 s (100 k-points) on 4 vCPUs (AMD EPYC).", "Our DFT code, r²SCAN single point with band energies (16 atoms, 64 k-points, bands at 59 k-points): 23 s on 16 vCPUs (AMD EPYC).", "Our DFT code, r²SCAN single point with band energies, 2 runs (16 atoms): 32 s (64 k-points, bands at 13 k-points) and 33 s (75 k-points, bands at 4 k-points) on 4 vCPUs (AMD EPYC).", "Our DFT code, HSE06 single point with band energies (16 atoms, 75 k-points, bands at 5 k-points): 3.9 min on 32 vCPUs (AMD EPYC).", "Our DFT code, r²SCAN DFPT Γ-point phonons, permittivity and Born charges with their ground state (16 atoms, 64 k-points, further k-points of its own for the field's response): 2.1 min on 16 vCPUs (AMD EPYC).", "pydefect, finite-size charge corrections, 19 runs: 2 to 3 s each on 4 vCPUs (Intel Xeon), summing to 40 s.", "Its runs, timed or not, include those on the perfect crystal, and any on an element, but not those behind its hull of competing phases."]}}